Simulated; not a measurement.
{"formula": "Cu2FeSiS4", "space_group": "I-42m", "property": "magnetic ground state among collinear orders", "method": {"name": "r²SCAN", "program": "dft", "known_error": "On insulators without a U in our tests, it told rightly whether a magnet has a net moment or is an antiferromagnet in 124 of 135, missed measured ordered moments by 0.4 μB on average, and gave an order to 9 of 22 that really have none. Its competing phases and elements may have used any of our builds. Put on one zero, their energies agreed within 0.13 meV per atom in nine of ten, but about one magnetic run in fifty ended in another state."}, "notes": ["The moments are spins alone, and a site's is that within a sphere whose radius is about 0.4 of its atom's shortest bond."], "caution": "Some of these results are doubtful; see the notes after them.", "structure": {"cell": {"a": 5.263, "c": 10.304}, "sites": [["Cu", "4d", 0, 0.5, 0.25], ["Fe", "2a", 0, 0, 0], ["Si", "2b", 0, 0, 0.5], ["S", "8i", 0.2349, 0.2349, 0.378]], "relaxed_in": "r²SCAN", "starting_structure": "a calculated one from the Alexandria database"}, "values": {"magnetic_order": "antiferromagnetic", "kind_of_order_is_decided_in_this_method": true, "net_moment_μB_per_formula_unit": 0.0, "site_moments_μB": {"Cu": [0.04, -0.04], "Fe": [3.23, -3.23], "S": [0.04, -0.04]}, "list_of_orders": [{"order": "the ground state's order (spins opposed in half of the Fe–Fe pairs at 5.26 Å and half at 6.36 Å)", "energy_meV_per_magnetic_atom": -12.4}, {"order": "spins opposed in all of the Fe–Fe pairs at 5.26 Å and half at 6.36 Å", "energy_meV_per_magnetic_atom": -6.0}, {"order": "spins opposed in none of the Fe–Fe pairs at 5.26 Å and all at 6.36 Å", "energy_meV_per_magnetic_atom": -2.0}, {"order": "parallel spins", "energy_meV_per_magnetic_atom": 0}]}, "ground_state": {"method": "r²SCAN", "program": "dft", "energy_above_hull_meV_per_atom": 0}, "notes_on_the_results": {"notes": ["By their coarse meshes of k-points, the list's energies can be several meV off.", "Spins are opposed in half of the Fe–Fe pairs at 5.26 Å and in half at 6.36 Å. The spins form alternating (101) layers, 4.7 Å apart.", "This is the lowest state found from five collinear starts. The list's distances and energies, per Fe, are from rougher runs with fewer k-points, on the structure relaxed from parallel spins. With the full k-points, and relaxed only where that promised a gain, this state lies 12.0 meV per Fe below parallel spins. Relaxing this order promised next to no gain, so its structure is the one to which the parallel start relaxed. The list leaves out the state without moments, which lies at +2342.", "Without a U, the gap in r²SCAN of a compound with moments on an open d shell can be several times too narrow."]}}